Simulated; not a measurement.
{"formula": "HoRhGe", "space_group": "Pnma", "property": "plasma frequency and Fermi velocity", "method": {"name": "r²SCAN", "program": "Our DFT code and BoltzTraP2 26.3.1", "known_error": "In our tests on 28 metals, its plasma frequencies missed the measured ones by 13% in the median and were mostly too high, most of all in the magnets Fe and FeSn, at 1.7 and 2.6 times the measured."}, "notes": ["BoltzTraP2 interpolated the bands from 168 irreducible k-points. The sums over the Fermi surface are at 300 K, without spin–orbit coupling. The plasma frequency is Drude's, unscreened. All electrons are taken to have one mean free path λ, which isn't calculated. Correlations that make electrons heavier are left out.", "The remaining notes are on the crystal's structure and ground state.", "Ho is calculated as trivalent, with its 4f electrons held in the core, so their moment and levels are left out. Its PAW file is pslibrary's, regenerated with an added f projector that was set by agreement with VASP."], "structure": {"cell": {"a": 6.877, "b": 4.278, "c": 7.493}, "sites": [["Ho", "4c", 0.0021, 0.25, 0.1964], ["Rh", "4c", 0.1549, 0.25, 0.5679], ["Ge", "4c", 0.2883, 0.25, 0.8953]], "relaxed_in": "r²SCAN", "starting_structure": "a calculated one from the Materials Project"}, "values": {"plasma_frequency_eV": 3.11, "rms_fermi_velocity_1e5_m_per_s": 4.24, "resistivity_times_mean_free_path_1e-16_ohm_m2": 22.5, "lowest_plasma_frequency_eV": 2.68, "highest_plasma_frequency_eV": 3.58, "resistivity_times_mean_free_path_along_best_axis_1e-16_ohm_m2": 16.4, "resistivity_times_mean_free_path_along_worst_axis_1e-16_ohm_m2": 28.3}, "ground_state": {"method": "r²SCAN", "program": "our DFT code", "energy_above_hull_meV_per_atom": 0, "magnetic_order_without_4f_moments": "none"}, "notes_on_the_results": {"notes": ["The plasma frequency is 3.58 eV along b, 3.00 along c and 2.68 along a, with a root mean square of 3.11. On their own k-mesh, these sums have 0.38 states per eV and atom at the Fermi level.", "The resistivity times λ is 16.4 × 10⁻¹⁶ Ω m² along b, 27.2 along c and 28.3 along a, with a harmonic mean of 22.5."]}, "run_times": {"this_property": ["Our DFT code, r²SCAN single point with band energies, 3 runs (12 atoms, 224 k-points): from 11 s (bands at 69 k-points) to 24 s (bands at 320 k-points) on 16 vCPUs (AMD EPYC), summing to 49 s.", "BoltzTraP2, band interpolation and Boltzmann transport, 2 runs (12 atoms, 8 bands): 2 s (69 irreducible k-points) and 4 s (168 irreducible k-points) on 4 vCPUs (AMD EPYC).", "Together these used 13 vCPU-minutes."]}}